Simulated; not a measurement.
{"formula": "C12H8Br2O4S2", "space_group": "C2/c", "property": "refractive index and optical absorption", "method": {"name": "r²SCAN+rVV10 by independent particles, moved to HSE06's gap, without excitons, local fields, phonons or spin–orbit coupling", "program": "dft", "known_error": "In our tests on three crystals of molecules or rare-gas atoms the refractive index was 6 to 9% too high, partly because their relaxed cells are denser than the measured ones."}, "notes": ["Local fields, which are strong in a molecule or a molecular ion, would lower the index most along its bonds, and can halve the birefringence, though they hardly changed a carbonate's.", "The onsets rest on HSE06's gap, which is too narrow in such crystals, and leave out excitons, which lower a real edge and so take back much of that error, or reverse it. In our two tests, that gap lay 0.3 and 0.4 eV above the measured edge of absorption.", "Coordinates of k are in the reciprocal axes of the conventional cell.", "The remaining notes are on the crystal's structure and ground state.", "In a crystal of molecules, the gap in r²SCAN+rVV10 was typically 35 to 45% narrower than by G₀W₀ in our tests."], "structure": {"cell": {"a": 19.172, "b": 5.086, "c": 15.722, "beta": 120.4}, "sites": [["C", "8f", 0.0305, 0.0958, 0.0109], ["C", "8f", 0.0713, 0.1437, 0.9611], ["C", "8f", 0.1236, 0.0366, 0.8616], ["C", "8f", 0.1304, 0.3454, 0.0033], ["C", "8f", 0.135, 0.4467, 0.0866], ["C", "8f", 0.1484, 0.3204, 0.8685], ["H", "8f", 0.0976, 0.4401, 0.8146], ["H", "8f", 0.1023, 0.038, 0.2876], ["H", "8f", 0.1738, 0.0827, 0.4161], ["H", "8f", 0.199, 0.3388, 0.8557], ["O", "8f", 0.0564, 0.0118, 0.8785], ["O", "8f", 0.1763, 0.4255, 0.9656], ["S", "8f", 0.066, 0.3056, 0.1119], ["Br", "8f", 0.2024, 0.2816, 0.6646]], "relaxed_in": "r²SCAN+rVV10", "starting_structure": "a measured one from the Crystallography Open Database"}, "values": {"refractive_index_at_long_wavelengths": 1.93, "electronic_permittivity": 3.74, "refractive_index_at_589_nm": 2.06, "refractive_index_at_589_nm_by_polarisation": {"nearly perpendicular to the ab plane": 1.97, "along b": 2.06, "at 9° from a": 2.15}, "birefringence_at_long_wavelengths": 0.136, "birefringence_at_589_nm": 0.182, "abbe_number": 7.0, "onset_of_direct_absorption_at_1_per_μm_eV": 3.12, "onset_above_band_gap_eV": 0.38, "onset_of_direct_absorption_at_10_per_μm_eV": 3.14, "direct_absorption_at_589_nm_per_μm": 0, "efficiency_of_an_ideal_solar_cell_0.5_μm_thick_by_direct_absorption_percent": 2.5}, "ground_state": {"method": "r²SCAN+rVV10", "program": "dft", "energy_above_hull_meV_per_atom": 347, "magnetic_order": "none"}, "notes_on_the_results": {"notes": ["Every transition is moved up by 0.64 eV, which makes the least direct gap 3.12 eV, as in HSE06. The band gap in HSE06 is 2.74 eV, and without phonons nothing is absorbed between the two.", "The transition across r²SCAN+rVV10's least direct gap, at a point near k = (0.97, 0.23, 0.03), is weak: its Kane energy 2|p|²/m is 0.78 eV, as a mean over polarisations. No transition at that point up to 3.0 eV higher has a mean Kane energy of 1 eV. But absorption is strong just above that gap, so the transition across the least direct gap doesn't describe the edge.", "Some polarisation reaches 1 per μm at 3.12 eV, and at 3.25 eV all of them do, a spread of 0.14 eV. The first polarisation lies nearly perpendicular to the bc plane and the last at 9° from c, 88° apart.", "Up to 10 eV, the mean ε₂, smoothed by 0.1 eV, has 5 peaks, of which the lowest in energy and the most prominent are 7.7 at 3.3 eV, 2.9 at 4.2 eV, 2.1 at 5.8 eV and 4.7 at 9.8 eV.", "Sunlight (AM1.5G) offers 3.7 mA/cm² above the band gap of 2.74 eV, of which a film 500 nm thick on a mirror, with no reflection at its front, absorbs 1.1 by direct transitions. With only the radiative loss of a perfect absorber with that gap, a film's efficiency would be 2.5%. With so indirect a gap a real film also absorbs with a phonon's help, as silicon does, and could be far more efficient."]}, "run_times": {"this_property": ["HSE06 single point with band energies (56 atoms, 24 k-points, bands at 5 k-points): 55 s on 32 vCPUs (Intel Xeon).", "r²SCAN+rVV10 single point with independent-particle optics (56 atoms, 36 k-points, 256 bands, k·p interpolation between the k-points): 28 s on 16 vCPUs (AMD EPYC).", "r²SCAN+rVV10 single point with independent-particle optics (56 atoms, 36 k-points, 1 k-point for the optics, 76 empty bands): 26 s on 16 vCPUs (AMD EPYC).", "Together these used 44 vCPU-minutes."]}}